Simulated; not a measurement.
{"material": "P6₃/mmc PdTe(10-10) on I4/mmm MoSi₂(101)", "family": "joints between two conductors", "design": {"substrate": "MoSi2", "film": "PdTe", "fit": 1}, "method": "One abrupt interface between two stoichiometric slabs in vacuum, at 0 K, with the film strained to the substrate. Indices are on the axes of each space group's standard setting. Each crystal was relaxed beforehand in r²SCAN+rVV10 in VASP. The learned potential PET-MAD ranked its faces and endings, and with D3 chose the arrangement, and but for magnetic metals and some other magnets set the film's thinning and inner displacements and each slab's far face, which DFT holds as they are. r²SCAN+rVV10 in our DFT code (PAW, 480 eV, dipole correction) relaxed up to 6 Å on each side of the interface, and the same atoms of each slab alone, for up to three pairs of endings. The values are those of the pair with the highest work of separation less the cost of its two cuts, which is the potential's less what the bare slabs gain in DFT.", "check_against_measurements": {"summary": "The works were compared with published values for 30 pairs. The 6 pairs of solid elements, whose values rest on estimated surface energies, were 0.27 J/m² off (root mean square), but the 24 of a metal on a carbide, nitride or boride, mostly measured as liquid drops and then raised by 28% (the median by which the solid metals' calculated surface energies exceed their liquids' measured surface tensions), were 1.3 J/m² too high on average, and their differences hardly beat predicting none (1.15 against 1.26 J/m²). The work functions of 41 faces, nearly all of elements, were 0.31 eV off, and 0.11 eV too low on average. Works between other compounds, and the distance, are unchecked. About a fifth of the library was added after this comparison: most of its magnets, ordered alloys and semimetals, every crystal of over 24 atoms, and those with Pr, Nd or a noble gas.", "properties": {"work of separation": {"bar": "missed, with an error in a change of 1.18 J/m², against a bar of 0.45 and 1.44 for predicting no change", "least_change_taken_as_resolved": "1.45 J/m²"}, "contact potential": {"bar": "missed, with an error in a change of 0.41 eV, against a bar of 0.30 and 0.82 for predicting no change", "least_change_taken_as_resolved": "0.45 eV"}}}, "warnings": ["Nothing tests how far the two crystals would react in time, or whether this interface could be grown. Other faces, endings or oxygen contents can give very different values."], "caution": "Some of these results are doubtful; see the notes after them.", "substrate": {"formula": "MoSi2", "space_group": "I4/mmm", "lattice_lengths_A": [3.198, 3.198, 7.817], "face": "(101)", "cells_in_the_ending": 1, "outer_planes_before_relaxing": "Si, Mo at 1.0 Å, Si at 2.0 Å, Si at 3.0 Å", "on_the_relaxed_bare_face": "each element's outermost atom lies at a depth of 0.0 Å for Si and 0.9 Å for Mo", "bare_work_function_eV": 5.13}, "film": {"formula": "PdTe", "space_group": "P6_3/mmc", "lattice_lengths_A": [4.17, 4.17, 5.708], "face": "(10-10)", "cells_in_the_ending": 1, "outer_planes_before_relaxing": "Te, Pd₂ at 1.2 Å, Te at 2.4 Å", "on_the_relaxed_bare_face": "each element's outermost atom lies at a depth of 0.0 Å for Te and 1.2 Å for Pd", "note": "The lattice lengths are the unstrained crystal's, and the bare levels the strained film's.", "bare_work_function_eV": 4.96}, "fit": "4 cells of PdTe(10-10) on 7 of MoSi₂(101), with [1-210] along [10-1], in 94.5 Å² and 148 atoms; the film is strained by +1.3% and −2.0% in the plane and +0.2% along its normal", "values": {"work_of_separation_J_per_m2": 1.86, "shortest_distance_across_A": 2.33, "contact_potential_eV": -0.16}, "standard_errors": {}, "definitions": {"work_of_separation_J_per_m2": "The energy to part the interface into two relaxed slabs, with the film still strained.", "shortest_distance_across_A": "The shortest distance between an atom of the substrate and one of the film.", "contact_potential_eV": "The film's work function less the substrate's, on the bare faces that join."}, "search": ["the learned potential PET-MAD, with D3's dispersion, relaxed 32 placings, and has a work of separation of 2.05 J/m² for this one", "MoSi₂ ends, before relaxing and in one cell of its face, in Si, Mo at 1.0 Å, Si at 2.0 Å, Si at 3.0 Å", "PdTe ends, before relaxing and in one cell of its face, in Te, Pd₂ at 1.2 Å, Te at 2.4 Å"], "other_endings": [], "bonding": "shortest distance across 2.33 Å (Pd–Si, the film's atom first); contacts within 1.17 times their covalent radii and 0.7 Å of both atoms' shortest: Pd–Si 12.7 per nm² at 2.33–2.82 Å, Te–Si 5.3 per nm² at 2.74–2.91 Å, Te–Mo 5.3 per nm² at 2.77–2.85 Å, Pd–Mo 4.2 per nm² at 2.91–3.10 Å", "structure": {"cell_A": [[0.0, 8.446, 0.0], [-11.193, 4.223, 0.0], [0.0, 0.0, 38.4]], "symbols": "Si Mo Si Si Mo Si Si Mo Si Si Mo Si Si Mo Si Si Mo Si Si Mo Si Si Mo Si Si Mo Si Si Mo Si Si Mo Si Si Mo Si Si Mo Si Si Mo Si Si Mo Si Si Mo Si Si Mo Si Si Mo Si Si Mo Si Si Mo Si Si Mo Si Si Mo Si Si Mo Si Si Mo Si Si Mo Si Si Mo Si Si Mo Si Si Mo Si Te Pd Pd Te Te Pd Pd Te Te Pd Pd Te Te Pd Pd Te Te Pd Pd Te Te Pd Pd Te Te Pd Pd Te Te Pd Pd Te Te Pd Pd Te Te Pd Pd Te Te Pd Pd Te Te Pd Pd Te Te Pd Pd Te Te Pd Pd Te Te Pd Pd Te Te Pd Pd Te", "substrate_atoms": 84, "positions_from_the_learned_potential_A": [[-7.99, 3.08, 6.61], [-7.99, 9.09, 7.51], [-6.39, 10.86, 8.41], [-6.4, 8.45, 9.38], [-8.0, 10.24, 10.41], [-6.4, 3.6, 11.38], [-6.38, 9.66, 12.36], [-7.99, 11.45, 13.32], [-7.98, 9.03, 14.32], [-6.43, 2.43, 15.32], [-9.58, 8.42, 16.18], [-8.03, 10.24, 17.33], [-6.4, 7.3, 6.61], [-6.39, 4.87, 7.51], [-4.8, 6.63, 8.41], [-4.8, 4.23, 9.38], [-6.4, 6.02, 10.41], [-4.8, 7.82, 11.38], [-4.8, 5.43, 12.36], [-6.38, 7.24, 13.34], [-6.39, 4.81, 14.34], [-4.8, 6.62, 15.36], [-8.01, 4.19, 16.17], [-6.57, 5.9, 17.35], [-4.8, 3.08, 6.61], [-4.8, 9.09, 7.51], [-3.2, 2.41, 8.41], [-3.2, 8.45, 9.38], [-4.8, 10.24, 10.41], [-3.2, 3.6, 11.38], [-3.21, 9.66, 12.36], [-4.8, 3.01, 13.34], [-4.8, 9.03, 14.38], [-3.16, 2.43, 15.32], [-6.36, 8.44, 16.3], [-4.8, 1.87, 17.09], [-3.2, 7.3, 6.61], [-3.2, 4.87, 7.51], [-1.6, 6.63, 8.41], [-1.6, 4.23, 9.38], [-3.2, 6.02, 10.41], [-1.6, 7.82, 11.38], [-1.61, 5.44, 12.35], [-3.21, 7.24, 13.34], [-3.2, 4.81, 14.34], [-1.67, 6.66, 15.3], [-4.8, 4.25, 16.25], [-3.03, 5.9, 17.36], [-1.6, 3.08, 6.61], [-1.6, 0.64, 7.51], [-11.19, 6.63, 8.41], [-11.19, 4.23, 9.38], [-1.6, 1.8, 10.41], [-11.19, 7.82, 11.38], [-0.0, 1.21, 12.35], [-1.61, 3.0, 13.32], [-1.62, 9.03, 14.33], [-0.06, 2.41, 15.28], [-3.24, 8.44, 16.3], [-1.57, 1.79, 17.33], [-11.19, 11.52, 6.61], [-11.19, 9.09, 7.51], [-9.59, 10.86, 8.41], [-9.59, 8.45, 9.38], [-0.0, 6.02, 10.41], [-9.59, 12.04, 11.38], [-9.59, 9.66, 12.35], [-0.0, 7.23, 13.31], [-0.01, 4.81, 14.31], [-9.54, 10.86, 15.28], [-1.59, 4.2, 16.18], [-0.01, 5.97, 16.95], [-9.59, 7.3, 6.61], [-9.59, 4.87, 7.51], [-7.99, 6.63, 8.41], [-7.99, 4.23, 9.38], [-9.59, 6.02, 10.41], [-7.99, 7.82, 11.38], [-7.99, 5.44, 12.35], [-9.59, 7.23, 13.31], [-9.59, 4.81, 14.31], [-7.92, 6.66, 15.3], [-0.01, 8.42, 16.18], [-9.58, 5.97, 16.95], [-2.0, 1.94, 31.79], [-3.39, 8.27, 30.59], [-0.62, 8.28, 30.59], [-10.4, 10.38, 29.57], [-2.0, 8.27, 28.18], [-3.41, 1.94, 27.05], [-0.6, 1.94, 27.06], [-10.39, 4.05, 25.86], [-2.0, 1.94, 24.65], [-3.41, 8.34, 23.43], [-0.63, 8.26, 23.37], [-10.31, 10.4, 22.26], [-2.13, 8.28, 21.02], [-3.26, 1.51, 19.02], [-0.67, 2.01, 19.76], [-10.77, 12.32, 18.88], [-2.0, 6.16, 31.79], [-3.39, 4.05, 30.59], [-0.62, 4.05, 30.59], [-10.4, 6.16, 29.57], [-2.0, 4.05, 28.18], [-3.41, 6.16, 27.05], [-0.6, 6.16, 27.06], [-10.39, 8.27, 25.86], [-2.0, 6.16, 24.65], [-3.41, 3.96, 23.46], [-0.57, 4.09, 23.46], [-10.47, 6.17, 22.26], [-1.94, 3.97, 21.14], [-3.38, 6.03, 20.02], [-1.1, 5.27, 18.89], [-10.04, 8.09, 18.88], [-7.6, 10.39, 31.79], [-8.98, 8.27, 30.59], [-6.22, 8.28, 30.59], [-4.8, 6.16, 29.57], [-7.6, 8.27, 28.18], [-9.01, 10.38, 27.05], [-6.19, 10.38, 27.06], [-4.8, 8.27, 25.86], [-7.59, 10.38, 24.65], [-8.97, 8.26, 23.37], [-6.19, 8.34, 23.42], [-4.8, 6.13, 22.37], [-7.47, 8.26, 21.02], [-8.95, 10.44, 19.75], [-6.34, 9.96, 19.04], [-4.8, 7.86, 18.6], [-7.6, 6.16, 31.79], [-8.98, 4.05, 30.59], [-6.22, 4.05, 30.59], [-4.8, 1.94, 29.57], [-7.6, 4.05, 28.18], [-9.01, 6.16, 27.05], [-6.19, 6.16, 27.06], [-4.8, 4.05, 25.86], [-7.59, 6.16, 24.65], [-9.02, 4.09, 23.45], [-6.19, 3.96, 23.46], [-4.79, 1.9, 22.22], [-7.64, 3.95, 21.13], [-8.49, 5.24, 18.87], [-6.22, 6.02, 20.01], [-4.79, 3.89, 18.97]], "relaxed_positions_A": [[-7.99, 3.08, 6.61], [-7.99, 9.09, 7.51], [-6.39, 10.86, 8.41], [-6.4, 8.45, 9.38], [-8.0, 10.24, 10.41], [-6.4, 3.6, 11.38], [-6.39, 9.64, 12.36], [-7.98, 11.44, 13.31], [-7.98, 9.02, 14.33], [-6.42, 2.41, 15.34], [-9.59, 8.4, 16.2], [-8.02, 10.19, 17.3], [-6.4, 7.3, 6.61], [-6.39, 4.87, 7.51], [-4.8, 6.63, 8.41], [-4.8, 4.23, 9.38], [-6.4, 6.02, 10.41], [-4.8, 7.82, 11.38], [-4.8, 5.42, 12.36], [-6.39, 7.22, 13.34], [-6.4, 4.8, 14.35], [-4.8, 6.6, 15.35], [-8.01, 4.16, 16.18], [-6.57, 5.86, 17.32], [-4.8, 3.08, 6.61], [-4.8, 9.09, 7.51], [-3.2, 2.41, 8.41], [-3.2, 8.45, 9.38], [-4.8, 10.24, 10.41], [-3.2, 3.6, 11.38], [-3.21, 9.64, 12.36], [-4.8, 3.0, 13.35], [-4.8, 9.01, 14.4], [-3.17, 2.41, 15.34], [-6.38, 8.41, 16.31], [-4.8, 1.81, 17.11], [-3.2, 7.3, 6.61], [-3.2, 4.87, 7.51], [-1.6, 6.63, 8.41], [-1.6, 4.23, 9.38], [-3.2, 6.02, 10.41], [-1.6, 7.82, 11.38], [-1.6, 5.42, 12.35], [-3.21, 7.22, 13.34], [-3.2, 4.8, 14.36], [-1.66, 6.64, 15.31], [-4.8, 4.23, 16.27], [-3.02, 5.86, 17.32], [-1.6, 3.08, 6.61], [-1.6, 0.64, 7.51], [-11.19, 6.63, 8.41], [-11.19, 4.23, 9.38], [-1.6, 1.8, 10.41], [-11.19, 7.82, 11.38], [-0.0, 1.2, 12.35], [-1.61, 2.99, 13.31], [-1.62, 9.02, 14.34], [-0.04, 2.39, 15.3], [-3.22, 8.41, 16.32], [-1.58, 1.74, 17.3], [-11.19, 11.52, 6.61], [-11.19, 9.09, 7.51], [-9.59, 10.86, 8.41], [-9.59, 8.45, 9.38], [-0.0, 6.02, 10.41], [-9.59, 12.04, 11.38], [-9.59, 9.65, 12.35], [-0.0, 7.22, 13.32], [-0.01, 4.8, 14.32], [-9.55, 10.83, 15.29], [-1.58, 4.16, 16.19], [-0.01, 5.94, 16.96], [-9.59, 7.3, 6.61], [-9.59, 4.87, 7.51], [-7.99, 6.63, 8.41], [-7.99, 4.23, 9.38], [-9.59, 6.02, 10.41], [-7.99, 7.82, 11.38], [-7.99, 5.42, 12.35], [-9.59, 7.22, 13.32], [-9.59, 4.8, 14.32], [-7.94, 6.64, 15.31], [-0.0, 8.4, 16.2], [-9.58, 5.93, 16.97], [-1.99, 1.91, 31.85], [-3.38, 8.24, 30.65], [-0.61, 8.24, 30.65], [-10.39, 10.35, 29.62], [-2.0, 8.24, 28.24], [-3.4, 1.9, 27.11], [-0.59, 1.9, 27.12], [-10.38, 4.02, 25.91], [-1.99, 1.91, 24.7], [-3.4, 8.35, 23.49], [-0.63, 8.2, 23.45], [-10.33, 10.34, 22.33], [-2.14, 8.22, 21.05], [-3.26, 1.42, 19.04], [-0.65, 1.85, 19.87], [-10.73, 12.22, 18.93], [-1.99, 6.13, 31.85], [-3.38, 4.01, 30.65], [-0.61, 4.02, 30.65], [-10.39, 6.13, 29.62], [-2.0, 4.02, 28.24], [-3.4, 6.13, 27.11], [-0.59, 6.13, 27.12], [-10.38, 8.24, 25.91], [-1.99, 6.13, 24.7], [-3.39, 3.95, 23.49], [-0.56, 4.06, 23.52], [-10.44, 6.12, 22.35], [-1.89, 3.92, 21.16], [-3.39, 5.97, 20.11], [-1.14, 5.24, 18.88], [-10.09, 7.99, 18.93], [-7.59, 10.35, 31.85], [-8.97, 8.24, 30.65], [-6.21, 8.24, 30.65], [-4.79, 6.13, 29.62], [-7.59, 8.24, 28.24], [-9.0, 10.35, 27.11], [-6.18, 10.35, 27.12], [-4.79, 8.24, 25.91], [-7.58, 10.35, 24.7], [-8.95, 8.23, 23.43], [-6.18, 8.33, 23.48], [-4.79, 6.11, 22.44], [-7.48, 8.22, 21.04], [-8.97, 10.34, 19.78], [-6.35, 9.87, 19.05], [-4.8, 7.78, 18.6], [-7.59, 6.13, 31.85], [-8.97, 4.01, 30.65], [-6.21, 4.02, 30.65], [-4.79, 1.91, 29.62], [-7.59, 4.02, 28.24], [-9.0, 6.13, 27.11], [-6.18, 6.13, 27.12], [-4.79, 4.02, 25.91], [-7.58, 6.13, 24.7], [-9.02, 4.04, 23.51], [-6.19, 3.95, 23.5], [-4.8, 1.91, 22.29], [-7.67, 3.9, 21.15], [-8.44, 5.19, 18.87], [-6.2, 5.94, 20.11], [-4.77, 3.8, 19.01]], "largest_force_eV_per_A": 0.061}, "notes_on_the_results": {"warnings": ["The joined cell has rearranged, moving an atom of Pd in PdTe by 1.5 Å, and another search could end elsewhere."]}, "run_times": ["structure search with the learned potential PET-MAD and D3 (148 atoms): 184 s on 16 vCPUs (Intel Xeon).", "r²SCAN+rVV10 relaxation of a slab in our DFT code, 3 runs (64 to 148 atoms): 54 to 412 s each on 16 vCPUs (AMD EPYC).", "r²SCAN+rVV10 single point of a slab in our DFT code, 3 runs (64 to 148 atoms): 82 to 381 s each on 16 vCPUs (AMD EPYC, Intel Xeon)."]}